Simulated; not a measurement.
{"formula": "Fe2Sn(PO4)3", "space_group": "R-3c", "property": "band gap and magnetic moments under pressure", "method": {"name": "r²SCAN+U (U = 2.5 eV on Fe), from cells of slightly less and more volume with the shape and atoms relaxed, at 0 K", "program": "dft", "known_error": "In our tests of r²SCAN on nine mostly stiff crystals without moments, the gap's dE/d ln V was on average 1.0 eV from the measured one and its dE/dP 7 meV per GPa, though a soft crystal's error per GPa can be many times that, and those tests say nothing of a magnet's slopes."}, "notes": ["The slopes leave out spin–orbit coupling, which can change them.", "The remaining notes are on the crystal's structure and ground state.", "In our tests on oxides, the gap in r²SCAN with a U missed measured ones by 0.5 eV on average, and was about as often too wide as too narrow.", "r²SCAN+U can choose the wrong magnetic order, or give one to a crystal that really has none."], "caution": "Some of these results are doubtful; see the notes after them.", "structure": {"cell": {"a": 8.605, "c": 21.36}, "sites": [["Fe", "12c", 0, 0, 0.1486], ["Sn", "6b", 0, 0, 0], ["P", "18e", 0.2931, 0, 0.25], ["O", "36f", 0.0001, 0.1976, 0.1905], ["O", "36f", 0.017, 0.1822, 0.9204]], "relaxed_in": "r²SCAN+U (U = 2.5 eV on Fe)", "starting_structure": "a calculated one from the Alexandria database"}, "values": {"gap_slope_with_pressure_meV_per_GPa": 4.4, "gap_slope_with_log_volume_eV": -0.59, "least_direct_gap_slope_with_log_volume_eV": -0.79, "log_moment_slope_with_log_volume": 0.14, "hydrostatic_bulk_modulus_GPa": 134}, "ground_state": {"method": "r²SCAN+U", "program": "dft", "energy_above_hull_meV_per_atom": 101, "band_gap_eV": 0.46, "band_gap_with_spin_orbit_eV": 0.46, "magnetic_order": "antiferromagnetic"}, "notes_on_the_results": {"notes": ["With 2% less and more volume (steps of 0.02 in ln V), and the shape and atoms relaxed, in the same magnetic order, the pressure changes by +2.80 and −2.57 GPa, which is a bulk modulus of 134 GPa. Each 1% of volume changes a by 0.32% and c by 0.36%.", "The r²SCAN+U gap changes by +9 meV when squeezed and by −14 meV when stretched, so dE/d ln V is −0.59 eV and dE/dP is 4.4 meV per GPa.", "The least direct gap changes by +13 meV when squeezed and by −19 meV when stretched, so its dE/d ln V is −0.79 eV and its dE/dP is 5.9 meV per GPa.", "The integral of the spin density's size, which is 0.57 μB per atom, changes by −0.34% when squeezed and by +0.24% when stretched, so d ln m/d ln V is 0.14.", "A slope of under 1 eV in the volume is within the method's error, so even its sign is unsure."]}, "run_times": {"this_property": ["r²SCAN+U relaxation in a fixed cell, 5 runs (36 atoms, 108 k-points, spin-polarised): from 34 s (4 steps) to 4.2 min (6 steps) on 16 vCPUs, summing to 7.7 min.", "r²SCAN+U single point with band energies, 3 runs (36 atoms, 108 k-points, bands at 32 k-points, spin-polarised): 39 to 56 s each on 16 vCPUs (Intel Xeon), summing to 2.4 min.", "Together these used 2.7 vCPU-hours."]}}